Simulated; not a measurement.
{"material": "amorphous Y₂O₃ on Ge", "family": "amorphous oxides melted in DFT on cubic channels", "design": {"channel": "Ge", "host": "Y", "guest": null, "share": 0.5, "nitrogen": 0}, "what": "band alignment of amorphous Y₂O₃ and Ge(001), as the mean of 4 stacks", "method": "A stack is periodic, with two abrupt interfaces on Ge(001), and has no native oxide, interlayer, hydrogen or fixed charge. The insulator has just enough extra anions to take the electrons of the faces' cut bonds. The insulator was first melted and quenched between the faces by the learned potential PET-MAD. It was melted again by Langevin dynamics in r²SCAN (420 eV, Γ point, steps of 3 fs, every mass set to 25 u), for 3.6 ps at 4500 K, and cooled over 8.1 ps. The channel was held as the potential had left it, and its outer three planes were freed below 1100 K. Then r²SCAN relaxed it for up to about eight steps at one k-point, with the channel's inner planes held, and lined up the two sides by the potentials at their atoms. The insulator's edges are medians over 6 cells of the glass alone, which PET-MAD quenched and r²SCAN relaxed. They are from PBE0 with 1/ε∞ of exact exchange, in one snapshot of PET-MAD's zero-point and 300 K vibrations. The channel's edges are HSE06's at r²SCAN's lattice, with the valence edge raised as spin–orbit coupling raises r²SCAN's. The code is our DFT code, but for the channel's lattice and spin–orbit shift and the glass's ε∞, which are VASP's. The optical permittivity is from r²SCAN in VASP.", "check_against_measurements": {"summary": "This method failed its check, on eight pairs whose measured values were already known, all by internal photoemission in one group. The insulator's conduction edge over the channel's valence edge was 0.46 eV off about its mean miss (root mean square), where 0.35 was asked. The same stacks gave about 0.6 without the DFT melt, and one value for every pair would give 0.22. The edge lay 0.4 eV too low on silicon, on average, with ZrO₂'s 0.9 eV too low, and 0.4 eV too high on Ge and GaAs. Barriers for holes weren't scored. The channel's gap, which the barrier for electrons subtracts, is unchecked, as are the density, the permittivity and the bonds.", "properties": {}}, "caveats": ["The channel's faces keep much of the shape that the potential gave them. In trials, about three quarters of silicon's bonds to the insulator outlasted the DFT melt, and a third of Ge's and GaAs's. A silica-rich glass may melt only in part, as half or more of a silica layer's bonds outlasted it too.", "A stack has a gap if r²SCAN gives it over 0.3 eV at its one k-point. The others are averaged in, and the mean is unsound if they are the majority.", "By our own rule, a cell is partly crystallised if its cations' strongest Bragg peak is over half a perfect crystal's. Glassy ones have 0.15 to 0.4 of it, and some lie between.", "The hybrid's gaps of these glasses can miss those of real films by about 2 eV either way. Silica's is 9.9 eV against a measured 8.9 (Afanas'ev and Stesmans, 2000)."], "percent_of_stacks_with_a_gap": 25.0, "channel_gap_ev": 0.618, "values": {"electron_barrier_ev": null, "hole_barrier_ev": null, "insulator_gap_ev": 5.463, "density_g_cm3": 4.997, "optical_permittivity": 3.81}, "standard_errors_of_sampling": {"electron_barrier_ev": 0.15, "hole_barrier_ev": 0.14, "insulator_gap_ev": 0.091, "density_g_cm3": 0.03, "optical_permittivity": 0.018}, "standard_deviation_between_stacks_ev": 0.272, "with_the_glass_edges_from": {"r2scan": {"electron_barrier_ev": null, "hole_barrier_ev": null}, "hse06": {"electron_barrier_ev": null, "hole_barrier_ev": null}, "dielectric_dependent_pbe0_at_rest": {"electron_barrier_ev": null, "hole_barrier_ev": null}}, "partly_crystallised_but_counted_with_the_rest": {"stacks": "0 of 4", "cells_of_the_glass": "3 of 6"}, "without_the_dft_melt": {"electron_barrier_ev": 2.559, "hole_barrier_ev": 2.286}, "definitions": "The barrier for holes is the channel's valence edge less the insulator's, and that for electrons is the insulator's conduction edge less the channel's. By our own rule, the glass's valence edge passes over one filled level for every 20 anions, which in oxides usually puts it 0.2 to 0.7 eV under the highest, and with nitrogen can put it further. Its conduction edge passes over up to as many empty levels that are spread over fewer than ten atoms.", "notes_on_the_results": {"why_null": "Most of this design's stacks have no gap, so charge can cross their interfaces and pin the line-up. The mean barriers are left null, as are those of each stack with no gap."}, "run_times": ["r²SCAN and HSE06 on the channel's crystal in our DFT code (8 atoms): 44 s on 16 vCPUs (Intel Xeon).", "melt, quench and vibrations of the glass with PET-MAD, 6 runs (100 atoms): 794 to 1,457 s each on 4 vCPUs (AMD EPYC, Intel Xeon).", "r²SCAN relaxation of the glass in our DFT code, 6 runs (100 atoms): 71 to 793 s each on 16 vCPUs (AMD EPYC, Intel Xeon).", "levels of the glass in our DFT code, once with HSE06 and twice with dielectric-dependent PBE0, 6 runs (100 atoms): 268 to 374 s each on 16 vCPUs (AMD EPYC, Intel Xeon).", "melt and quench of the insulator on the channel with PET-MAD, 4 runs (224 atoms): 803 to 1,060 s each on 16 vCPUs (AMD EPYC, Intel Xeon).", "r²SCAN dynamics of the stack in our DFT code, 156 runs (224 atoms): 755 to 3,914 s each on 16 vCPUs (AMD EPYC, Intel Xeon).", "r²SCAN relaxation of the stack in our DFT code, 8 runs (224 atoms): 244 to 1,636 s each on 16 vCPUs (AMD EPYC, Intel Xeon)."]}